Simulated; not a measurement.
{"formula": "RhSF", "space_group": "P3m1", "property": "point defect", "of": {"defect": "F on S's site"}, "method": {"name": "r²SCAN+rVV10 supercell at one k-point, searched from several starting structures in PBEsol, corrected for its size, and set against HSE06's band edges", "program": "VASP 6.6.1, with our DFT code for the band edges and the permittivity, and pydefect 0.10.1 for the correction"}, "notes": ["Charges from +1 to −1 were calculated, in a supercell of 54 atoms whose images lie 9.8 Å apart. There, at one mean-value k-point, away from Γ, VASP relaxed twelve defect structures with PBEsol, and then, with r²SCAN+rVV10, the best at each charge that the defect held. A relaxation stops, often at its first step in the second functional, once it is predicted to gain under 4 meV more in the first or 8 meV in the second, and that gain is counted. One that runs out of steps may have up to 50 meV left. The size correction (after Kumagai and Oba) uses a static permittivity of 5.0 to 17.5 by axis.", "F₂ is taken as no richer than at 1000 K and 1 bar, and all else is at 0 K.", "Each charge's spin was chosen at a k-point that splits degenerate levels, and in PBEsol unless another came close there, so a higher one may be the true one. Only the nearest neighbours are listed, so longer bonds may be left out.", "The remaining notes are on the crystal's structure and ground state.", "In our tests on compounds of Rh, Ir, Pd, Pt or Au with oxygen or a halogen, the gap in r²SCAN+rVV10 was typically 30 to 50% narrower than HSE06's, which may itself be too wide."], "structure": {"cell": {"a": 3.276, "c": 4.817}, "sites": [["Rh", "1a", 0, 0, 0], ["S", "1b", "1/3", "2/3", 0.2467], ["F", "1c", "2/3", "1/3", 0.7524]], "relaxed_in": "r²SCAN+rVV10", "starting_structure": "a guess, made by putting other elements into another crystal's structure, and relaxing or resizing it with learned potentials"}, "values": {"host_band_gap_eV": 2.05, "stable_charges": [1, 0, -1], "transition_levels": [{"charges": "+1/0", "above_valence_band_eV": 0.99, "below_conduction_band_eV": 1.06}, {"charges": "0/-1", "above_valence_band_eV": 1.41, "below_conduction_band_eV": 0.64}], "formation_energy_with_fermi_level_at_valence_band_top_eV": {"+1": 0.59, "0": 1.59, "-1": 3.0}, "formation_energy_with_fermi_level_in_mid_gap_eV": 1.59, "growth_for_these_energies": {"favours_the_defect": "most", "chemical_potentials_from_elements_at_0_K_eV": {"F": -2.44, "S": -1.21}, "in_equilibrium_with": ["elemental Rh", "solid RhF₃ from the Materials Project"]}, "opposite_growth": {"chemical_potentials_from_elements_at_0_K_eV": {"F": -2.23, "S": -0.37}, "in_equilibrium_with": ["solid Rh₂S₃ from the Materials Project", "solid SF₆ from the Materials Project"], "adds_to_formation_energy_eV": 0.62}, "unpaired_electrons": {"+1": 0, "0": 1, "-1": 2}, "capture_of_a_carrier": {"charge_before": 1, "captures": "electron", "zero_phonon_line_eV": 1.06, "relaxation_energy_eV": 0.25, "mean_phonon_energy_meV": 41, "huang_rhys_factor": 6.2, "classical_barrier_to_nonradiative_capture_eV": 0.64, "emission_peak_if_radiative_eV": 0.8, "emission_width_at_300_K_eV": 0.29}}, "ground_state": {"method": "r²SCAN+rVV10", "program": "our DFT code", "energy_above_hull_meV_per_atom": 0, "magnetic_order": "none"}, "notes_on_the_results": {"notes": ["Aligned by the mean electrostatic potential, HSE06's valence-band top lies 0.64 eV below r²SCAN+rVV10's, and its conduction-band bottom 0.24 eV above r²SCAN+rVV10's, whose gap is 1.17 eV with the supercell's settings. Unless it is said below, a deep level stays put while those edges move, so its depth changes by that edge's shift.", "At a charge of +1, it has 3 Rh at 2.11 Å, where S had 3 Rh at 2.23 Å, and lies 0.3 Å off the site. At a charge of 0, with one unpaired electron and 66% of the atoms' spin on two Rh, it has 3 Rh at 2.10 to 2.17 Å, where S had 3 Rh at 2.23 Å, and lies 0.4 Å off the site. At a charge of −1, with two unpaired electrons and 83% of the atoms' spin on two Rh, it has 3 Rh at 1.97 to 2.35 Å, where S had 3 Rh at 2.23 Å, and lies 0.4 Å off the site.", "At a charge of +1 the defect can capture an electron from the conduction-band bottom, which frees 1.06 eV. The atoms then move, by 1.6 amu^½ Å in mass-weighted distance, and give 0.25 eV to phonons, so the emission peaks at 0.80 eV. Of that relaxation, 0.08 eV is the correction for the cell's size, mostly for the ions' polarisation beyond it. The motion and its forces are only those within the cell. By the forces that set off that motion, the phonons' mean energy is 41 meV, and so the Huang–Rhys factor is 6.2. That makes the band 0.24 eV wide at half its height in the cold, and 0.29 eV at 300 K. The two states' parabolas cross 0.64 eV up, which is the classical barrier to capture without light. Any error in HSE06's gap passes into these energies. Stiff modes rule the phonons' mean energy, so the Huang–Rhys factor is a lower bound. In our tests in GaN, this method's emission peaks were 0.15 to 0.9 eV too low."], "on_the_method": {"known_error": "This sort of defect wasn't checked systematically, but donors' levels deeper than 0.1 eV were 0.4 eV from measured ones on average, and anion vacancies' 0.6 eV; formation energies were 0.5 eV off for Schottky and Frenkel pairs, nearly all in halides, and a like calculation of neutral oxygen vacancies was 0.8 eV off."}}, "run_times": {"this_property": ["Our DFT code, r²SCAN single point, 2 runs (3 atoms): 3 s (972 k-points) and 4 s (240 k-points) on 4 vCPUs.", "Our DFT code, r²SCAN single point with band energies, 3 runs (3 atoms, 240 k-points): from 3 s (bands at 17 k-points) to 6 s (bands at 193 k-points) on 4 vCPUs (AMD EPYC), summing to 13 s.", "Our DFT code, HSE06 single point with band energies (3 atoms, 384 k-points, bands at 3 k-points): 14 s on 16 vCPUs (Intel Xeon).", "Our DFT code, r²SCAN single point with band energies (3 atoms, 450 k-points, bands at 4 k-points): 7 s on 4 vCPUs (Intel Xeon).", "Our DFT code, r²SCAN DFPT Γ-point phonons, permittivity and Born charges with their ground state (3 atoms, 384 k-points, further k-points of its own for the field's response): 19 s on 4 vCPUs (Intel Xeon).", "pydefect, finite-size charge corrections, 13 runs: 2 to 4 s each on 4 vCPUs, summing to 28 s.", "Its runs, timed or not, include those on the perfect crystal, and any on an element, but not those behind its hull of competing phases."]}}